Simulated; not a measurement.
{"formula": "SiO2", "space_group": "P6_222", "property": "point defect", "of": {"defect": "O vacancy"}, "method": {"name": "r²SCAN supercell at one k-point, searched from several starting structures in PBEsol, corrected for its size, and set against HSE06's band edges", "program": "VASP 6.6.1, with our DFT code for the band edges and the permittivity, and pydefect 0.10.1 for the correction", "known_error": "Seven anion vacancies' levels were 0.6 eV from measured ones on average; formation energies were 0.5 eV off for Schottky and Frenkel pairs, nearly all in halides, and a like calculation of neutral oxygen vacancies was 0.8 eV off."}, "notes": ["Charges from +2 to 0 were calculated, in a supercell of 72 atoms whose images lie 10.1 Å apart. There, at one mean-value k-point, away from Γ, VASP relaxed six defect structures with PBEsol, and then, with r²SCAN, the best at each charge that the defect held. A relaxation stops, often at its first step in the second functional, once it is predicted to gain under 4 meV more in the first or 8 meV in the second, and that gain is counted. One that runs out of steps may have up to 50 meV left. The size correction (after Kumagai and Oba) uses a static permittivity of 4.3 to 4.5 by axis.", "The remaining notes are on the crystal's structure and ground state.", "A real form can lie above another if it is made at high pressure or temperature. DFT can also misrank two forms, as r²SCAN puts rutile above anatase, and hcp Co above bcc.", "The gap in r²SCAN is typically 20 to 30% too narrow, by our tests."], "caution": "Some of these results are doubtful; see the notes after them.", "values": {"stable_charges": null, "transition_levels": null, "formation_energy_with_fermi_level_at_valence_band_top_eV": null, "formation_energy_with_fermi_level_in_mid_gap_eV": null}, "structure": {"cell": {"a": 5.06, "c": 5.54}, "sites": [["Si", "3c", 0.5, 0, 0], ["O", "6j", 0.2083, 0.4166, 0.5]], "relaxed_in": "r²SCAN", "starting_structure": "a measured one from the Crystallography Open Database"}, "ground_state": {"method": "r²SCAN", "program": "our DFT code", "energy_above_hull_meV_per_atom": 10, "magnetic_order": "none"}, "notes_on_the_results": {"notes": ["The band edges are HSE06's, by our DFT code, 7.5 eV apart. Aligned by the mean electrostatic potential, HSE06's valence-band top lies 0.87 eV below r²SCAN's, and its conduction-band bottom 0.33 eV above r²SCAN's, whose gap is 6.29 eV with the supercell's settings. Unless it is said below, a deep level stays put while those edges move, so its depth changes by that edge's shift.", "The defect's levels aren't settled, since at a charge of +2 the whole cell rearranged. Started from the same rearrangement, the perfect supercell falls by 0.21 eV in PBEsol, so at the search's rough settings the crystal itself isn't stable.", "The study goes on without counting those runs of the defect, so none of the numbers below is settled. That leaves no calculated state at a charge of +2, though one there may be stable. It may lie far lower, so any formation energy below may be far too high, and any charge beyond those that were calculated is a guess. Started from the distortion around one of the defect's states, the perfect supercell falls by 0.21 eV in PBEsol, and each state's energy may hold a gain of that kind. As the Fermi level rises through the gap, the defect's charge goes from +1 to 0. (+1/0) lies 1.56 eV above the valence-band top and 5.93 eV below the conduction-band bottom.", "At a charge of +1, with one unpaired electron and 65% of the atoms' spin on two Si and two O, its 2 nearest Si (at first 1.61 Å away) move by under 0.05 Å on average. At a charge of 0, its 2 nearest Si (at first 1.61 Å away) move about 0.3 Å inwards.", "Formation energy, not settled: 1.20 eV with the Fermi level in mid-gap (−0.37 eV at the valence-band top and 1.20 eV at the conduction-band bottom), under the conditions of growth that favour the defect most, with a chemical potential, counted from the element at 0 K, of −4.52 eV for O, in equilibrium with elemental Si. Under the conditions that favour it least, it costs 3.42 eV more. Where the energy is below zero, the defect would form until it had moved the Fermi level.", "At a charge of +1 the defect can capture an electron from the conduction-band bottom, which frees 5.93 eV. Its luminescence isn't settled, since its levels aren't, so these numbers are only for information. The atoms then move, by 2.6 amu^½ Å in mass-weighted distance, and give 2.35 eV to phonons, so the emission peaks at 3.58 eV. Of that relaxation, 0.40 eV is the correction for the cell's size, mostly for the ions' polarisation beyond it. The motion and its forces are only those within the cell. By the forces that set off that motion, the phonons' mean energy is 75 meV, and so the Huang–Rhys factor is 31. That makes the band 0.99 eV wide at half its height in the cold, and 1.04 eV at 300 K. The two states' parabolas cross 1.4 eV up, which is the classical barrier to capture without light. Any error in HSE06's gap passes into these energies.", "At a charge of +2 at least one starting structure didn't settle, or rearranged the whole cell, and is left out. No run was made at a negative charge, since the search stops where PBEsol shows no level of the defect's own for more electrons, so such a state isn't ruled out.", "These further numbers aren't settled. A state at a charge of +2 isn't counted, since the whole cell rearranged. If it is counted, then by r²SCAN's own states, at +2, +1 and 0, (+2/0) lies 2.62 eV above the valence-band top. A rearranged cell's energy may include the 0.21 eV that the perfect supercell gains too.", "The remaining notes are on the crystal's structure and ground state.", "The crystal lies 10 meV per atom above another structure of this formula, a measured one (COD 9005017) in space group P3_221."]}, "run_times": {"this_property": ["Our DFT code, r²SCAN single point (9 atoms, 100 k-points): 3 s on 4 vCPUs (AMD EPYC 9R45).", "Our DFT code, HSE06 single point with band energies (9 atoms, 4×4×4 k-mesh, bands at 1 k-point): 11 s on 16 vCPUs (Intel Xeon).", "Our DFT code, r²SCAN single point with band energies (9 atoms, 6×6×6 k-mesh, bands at 4 k-points): 4 s on 4 vCPUs (Intel Xeon 6975P-C).", "Our DFT code, r²SCAN DFPT Γ-point phonons, permittivity and Born charges with their ground state (9 atoms, 100 k-points, further k-points of its own for the field's response): 21 s on 4 vCPUs (Intel Xeon 6975P-C).", "pydefect, finite-size charge corrections, 6 runs: 2 s each on 4 vCPUs, summing to 12 s.", "Its runs, timed or not, include those on the perfect crystal, and any on an element, but not those behind its hull of competing phases."]}}